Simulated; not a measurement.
{"formula": "Ba3CoSn2O9", "space_group": "P-3m1", "property": "Mössbauer parameters", "of": {"nucleus": "119Sn"}, "method": {"name": "r²SCAN", "program": "dft", "known_error": "In our tests its isomer shifts missed 27 measured ones by 0.12 mm/s on average, and its splittings were typically a quarter off, and too large for tin(II)."}, "notes": ["The parameters are for atoms at rest. Velocities are for the γ ray of 23.87 keV. They are calculated without the U, on the structure and in the magnetic order that r²SCAN+U gave. The splitting has the sign of eQVzz, for the excited level's tabulated quadrupole moment Q of −132 mb (Stone, IAEA, INDC(NDS)-0833, 2021).", "The hyperfine field rests on the calculated magnetic order, leaves out its orbital and dipolar parts, and isn't given as a value. At Sb in Pd₂MnSb it was 15% too large (Phys. Rev. C 13, OSTI 7362589).", "The isomer shift is against CaSnO₃ or SnO₂, from the density at the nucleus by a straight line that is fitted to the measured shifts of 27 sites. How well it ranks similar crystals hasn't been tested.", "Spin–orbit coupling is left out, which can move the gradients at and beside Sn. In our tests it moved some heavy elements' by next to nothing, and Bi's in Bi₂Se₃ by over half.", "The gradients are those of the magnetic state, whose order, uneven filling of the orbitals or slight distortion can give a site a gradient or an asymmetry that the structure's symmetry forbids.", "The remaining notes are on the crystal's structure and ground state.", "In our tests on oxides, the gap in r²SCAN with a U missed measured ones by 0.5 eV on average, and was about as often too wide as too narrow.", "r²SCAN+U can choose the wrong magnetic order, or give one to a crystal that really has none."], "caution": "The crystal's structure or ground state is in some doubt; see the notes after the results.", "structure": {"cell": {"a": 5.767, "c": 7.069}, "sites": [["Ba", "1a", 0, 0, 0], ["Ba", "2d", "1/3", "2/3", 0.3385], ["Co", "1b", 0, 0, 0.5], ["Sn", "2d", "1/3", "2/3", 0.8301], ["O", "3e", 0.5, 0, 0], ["O", "6i", 0.1628, 0.8372, 0.6615]], "relaxed_in": "r²SCAN+U (U = 2.3 eV on Co)", "starting_structure": "a calculated one from the Alexandria database"}, "values": {"sites": {"Sn": {"isomer_shift_mm_per_s": 0.13, "quadrupole_splitting_mm_per_s": 0.05, "Vzz_1e21_V_per_m2": -0.52, "asymmetry": 0.8, "Vzz_axis": "at 43° to its shortest bond (to O)", "contact_hyperfine_field_T": null}}}, "ground_state": {"method": "r²SCAN+U", "program": "dft", "energy_above_hull_meV_per_atom": 93, "magnetic_order": "antiferromagnetic", "kind_of_order_is_decided_in_this_method": false}, "notes_on_the_results": {"notes": ["At Sn the calculation gives a contact hyperfine field of size 4.6 T.", "By Löwdin's projections, Sn's valence shell holds 0.76 s and 1.51 p electrons, of which the p orbital along the axis of Vzz holds 0.50 electrons, and the two across it 0.50 each on average. These counts move charge from anions to cations, so they compare only between sites with like neighbours, and to about 0.03 electron. In our tests an imbalance of under 0.2 electron followed the gradient poorly. In a few test crystals an s electron was worth about +3.6 mm/s of shift, and a p electron −0.4.", "The remaining notes are on the crystal's structure and ground state.", "A non-collinear magnetic order, of which none was calculated, is likely to be lower."]}, "run_times": {"this_property": ["r²SCAN single point, 2 runs (30 atoms, spin-polarised): 13 s (24 k-points) and 22 s (96 k-points) on 16 vCPUs (AMD EPYC).", "r²SCAN single point with electric field gradients (30 atoms, 96 k-points, spin-polarised): 49 s on 16 vCPUs (AMD EPYC).", "r²SCAN single point (30 atoms, 96 k-points, spin-polarised): 69 s on 16 vCPUs (AMD EPYC).", "Together these used 41 vCPU-minutes."]}}